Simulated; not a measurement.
{"formula": "TlCrCl3", "space_group": "Pnma", "property": "a calculation that gave no result", "of": {"calculation": "magnetocrystalline anisotropy", "settings": {"functional": "r2SCAN", "self-consistent": false}}, "method": {"name": "magnetocrystalline anisotropy, for the crystal as relaxed in r²SCAN+U+rVV10 (U = 1 eV on Cr)", "program": "dft"}, "notes": ["The remaining notes are on the crystal's structure and ground state.", "In our tests on five chlorides and bromides, the gap in r²SCAN with a U was up to 1.5 eV too narrow.", "r²SCAN+U+rVV10 can choose the wrong magnetic order, or give one to a crystal that really has none."], "structure": {"cell": {"a": 8.75, "b": 3.901, "c": 14.256}, "sites": [["Tl", "4c", 0.0604, 0.25, 0.1708], ["Cr", "4c", 0.3413, 0.25, 0.9494], ["Cl", "4c", 0.2282, 0.25, 0.7994], ["Cl", "4c", 0.3247, 0.25, 0.5035], ["Cl", "4c", 0.468, 0.25, 0.0991]], "relaxed_in": "r²SCAN+U+rVV10 (U = 1 eV on Cr)", "starting_structure": "a guess, made by putting other elements into another crystal's structure, and relaxing or resizing it with learned potentials"}, "ground_state": {"method": "r²SCAN+U+rVV10", "program": "dft", "energy_above_hull_meV_per_atom": 12, "magnetic_order": "antiferromagnetic"}, "notes_on_the_results": {"notes": ["The anisotropy is not settled, since the spins' response to spin–orbit coupling comes out unstable. An unstable response may be the method's fault, or the calculated collinear order may be no minimum.", "The remaining notes are on the crystal's structure and ground state.", "The crystal lies 12 meV per atom above another structure of this formula, one from our own calculations in space group P2_1/c."]}, "run_times": {"this_calculation": ["r²SCAN single point with force-theorem magnetic anisotropy, stopped by an error, 3 runs (20 atoms, 24 k-points, spin-polarised): 67 s to 4.0 min each on 16 vCPUs, summing to 7.5 min."]}}